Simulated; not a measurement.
{"formula": "LaIrCuZn", "space_group": "R3m", "property": "plasma frequency and Fermi velocity", "method": {"name": "r²SCAN", "program": "The DFT code and BoltzTraP2 26.3.1", "known_error": "In our tests on 28 metals, its plasma frequencies missed the measured ones by 13% in the median and were mostly too high, most of all in the magnets Fe and FeSn, at 1.7 and 2.6 times the measured."}, "notes": ["BoltzTraP2 interpolated the bands from 280 irreducible k-points. The sums over the Fermi surface are at 300 K, without spin–orbit coupling. The plasma frequency is Drude's, unscreened. All electrons are taken to have one mean free path λ, which isn't calculated. Correlations that make electrons heavier are left out."], "values": {"plasma_frequency_eV": 4.11, "rms_fermi_velocity_1e5_m_per_s": 4.84, "resistivity_times_mean_free_path_1e-16_ohm_m2": 15.8, "lowest_plasma_frequency_eV": 3.2, "highest_plasma_frequency_eV": 4.49, "resistivity_times_mean_free_path_along_best_axis_1e-16_ohm_m2": 13.8, "resistivity_times_mean_free_path_along_worst_axis_1e-16_ohm_m2": 21.9}, "structure": {"cell": {"a": 4.32, "c": 14.748}, "sites": [["La", "3a", 0, 0, 0], ["Ir", "3a", 0, 0, 0.2044], ["Cu", "3a", 0, 0, 0.8057], ["Zn", "3a", 0, 0, 0.5116]], "relaxed_in": "r²SCAN", "starting_structure": "a calculated one from the Alexandria database"}, "ground_state": {"method": "r²SCAN", "program": "dft", "energy_above_hull_meV_per_atom": 73, "magnetic_order": "none"}, "notes_on_the_results": {"notes": ["The plasma frequency is 4.49 eV in the ab plane and 3.20 along c, with a root mean square of 4.11. On their own k-mesh, these sums have 0.55 states per eV and atom at the Fermi level.", "The resistivity times λ is 13.8 × 10⁻¹⁶ Ω m² in the ab plane and 21.9 along c, with a harmonic mean of 15.8."]}, "run_times": {"this_property": ["r²SCAN single point with band energies, 3 runs (4 atoms, 675 k-points): from 15 s (bands at 146 k-points) to 25 s (bands at 320 k-points) on 4 vCPUs (AMD EPYC), summing to 60 s.", "BoltzTraP2, band interpolation and Boltzmann transport, 2 runs (4 atoms, 3 bands): 6 s (146 irreducible k-points) and 6 s (280 irreducible k-points) on 4 vCPUs (AMD EPYC).", "Together these used 4.8 vCPU-minutes."]}}